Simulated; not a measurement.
{"material": "amorphous Ge₂₃Te₄₈Se₂₉", "nominal_atomic_percent": {"Ge": 23.0, "Se": 29.0, "Te": 48.0}, "how_its_cells_were_made": "A learned potential (a NEP) cooled 6 melts of about 100 atoms (starting temperature 1200 K) at 0.7 K/ps, under 0.3 GPa, and another, PET-MAD, annealed them. VASP, in r²SCAN+rVV10 without spin, then relaxed each glass's atoms and volume at 0 K. The melts were cooled under a load, which was chosen to bring six trial glasses near their measured densities. So fast a quench leaves more disorder than a real glass has, and the composition may really crystallise or unmix.", "cell": "Number 5 of 6. One cell's values scatter about the glass's.", "atoms_in_the_cell": {"Ge": 23, "Se": 29, "Te": 48}, "structure": {"method": "A learned potential's quench, last relaxed in r²SCAN+rVV10 by our DFT code.", "cubic_cell_side_angstrom": 15.056, "positions_angstrom": {"Ge": [[13.73, 2.66, 2.15], [1.46, 0.18, 2.02], [4.99, 8.23, 6.63], [13.67, 13.6, 11.86], [7.73, 10.92, 6.66], [2.96, 8.11, 12.62], [8.78, 3.93, 0.29], [12.25, 4.88, 0.6], [5.37, 3.24, 0.06], [1.62, 11.47, 0.92], [11.21, 0.81, 3.75], [10.16, 8.41, 8.06], [12.49, 0.6, 7.14], [4.21, 5.14, 2.3], [2.1, 4.9, 10.74], [9.79, 8.83, 12.94], [9.99, 7.36, 1.26], [10.35, 14.33, 12.02], [13.31, 3.37, 9.09], [7.48, 11.41, 13.44], [0.97, 13.96, 13.78], [7.57, 5.72, 7.85], [3.84, 8.61, 0.77]], "Se": [[5.22, 1.1, 14.29], [5.91, 3.46, 2.44], [3.03, 10.21, 2.31], [8.11, 7.72, 9.04], [13.99, 12.69, 14.1], [8.5, 7.65, 14.5], [3.26, 4.41, 0.23], [9.0, 5.4, 2.19], [2.9, 12.86, 14.54], [6.83, 9.09, 5.41], [11.79, 8.89, 9.75], [12.46, 0.67, 1.72], [14.31, 1.28, 8.51], [7.0, 4.49, 13.87], [0.84, 14.27, 11.43], [8.06, 9.89, 11.73], [9.01, 1.75, 3.54], [12.09, 2.25, 5.43], [6.82, 11.19, 8.77], [12.36, 0.46, 12.36], [0.85, 0.97, 14.9], [12.09, 4.23, 2.89], [14.35, 3.9, 0.17], [10.73, 4.09, 13.99], [5.3, 5.95, 7.2], [4.59, 9.46, 13.75], [10.1, 10.46, 6.8], [12.27, 7.25, 0.51], [12.9, 12.29, 10.1]], "Te": [[2.49, 5.36, 4.29], [14.51, 5.22, 7.67], [11.26, 6.5, 6.69], [5.27, 12.09, 3.87], [2.81, 7.95, 5.16], [4.05, 0.61, 2.24], [3.62, 13.03, 8.42], [5.82, 13.24, 1.44], [8.4, 1.44, 1.12], [1.9, 2.66, 12.09], [10.27, 12.56, 10.12], [7.47, 13.1, 5.22], [1.96, 4.26, 8.17], [14.98, 6.19, 11.48], [0.92, 10.96, 5.87], [14.2, 8.86, 6.45], [4.24, 6.22, 11.46], [1.64, 7.35, 14.88], [9.93, 8.97, 3.32], [7.14, 1.98, 7.02], [5.66, 7.28, 1.98], [4.01, 0.34, 5.01], [11.27, 7.19, 11.55], [1.32, 9.54, 11.14], [13.28, 13.47, 6.0], [5.62, 12.79, 12.24], [10.84, 13.47, 4.69], [11.32, 10.64, 14.06], [10.74, 3.45, 8.72], [10.39, 0.72, 8.72], [0.31, 12.92, 2.62], [0.67, 2.04, 3.69], [4.3, 9.66, 8.71], [4.11, 1.23, 11.31], [8.36, 0.88, 12.01], [0.9, 12.45, 8.17], [8.95, 5.47, 5.67], [0.17, 9.82, 14.52], [7.06, 3.52, 9.24], [3.22, 0.7, 8.69], [7.12, 10.69, 0.83], [9.69, 12.87, 14.2], [12.3, 10.23, 2.9], [1.84, 8.19, 8.82], [13.62, 3.8, 11.66], [14.06, 8.33, 3.79], [7.26, 13.91, 10.32], [4.77, 2.9, 5.81]]}}, "density": {"method": "The volume that VASP's r²SCAN+rVV10 gave after the learned potential's quench.", "known_error": "It was about 4% under the measured density in 32 chalcogenide glasses and films.", "g_per_cm3": 4.91}, "thermal_conductivity": {"method": "Calculated by the harmonic theory of Allen and Feldman, in r²SCAN+rVV10 without spin, by our plane-wave PAW DFT code. That relaxed the cell's atoms again at its volume, to 0.003 eV/Å, and found its force constants by perturbation theory, at 300 eV and Γ. They were interpolated to 4×4×4 wavevectors, with the long-ranged forces of the Born charges. A mode's diffusivity sums its couplings to the others by the heat flux, and we gave that sum's delta function a Gaussian's standard deviation of 0.31 meV, which is four spacings of the lower half of the modes. The modes have Bose–Einstein statistics, and the structure is frozen at every temperature. Anharmonicity, the long free paths of sound waves, any electrons' heat and a film's interfaces are left out.", "known_error": "It usually reads low, and it failed its check on changes. For about 35 chalcogenide glasses and films at room temperature, it gave a median of about 0.75 of the measured value, and 0.6 to 1.15 for eight in ten. Most bulk selenides read about 0.7, as did Ge₂Sb₂Te₅, the best-measured film, while one laboratory's films and two Te-rich glasses mostly read high. It followed the changes among bulk Ge–Ga–Se glasses, but among like tellurides it did worse than assuming none. Other temperatures are unchecked, and many such glasses soften or crystallise below 600 K.", "cautions": ["Some of these results are doubtful; see the notes after them."], "at_300_k_w_per_m_k": 0.112, "along_x_y_and_z_at_300_k_w_per_m_k": [0.107, 0.12, 0.108], "by_temperature_w_per_m_k": {"100 K": 0.105, "150 K": 0.109, "200 K": 0.111, "250 K": 0.111, "300 K": 0.112, "400 K": 0.112, "500 K": 0.113, "600 K": 0.113}, "notes_on_the_results": {"cautions": ["In this cell, some interpolated modes away from Γ are imaginary, and are left out."]}}, "dielectric_response": {"method": "Perturbation theory in r²SCAN+rVV10 by our DFT code, on one shifted k-point, with the ions' part from the harmonic modes at Γ. One soft mode can dominate that part in a cell.", "known_error": "These weren't checked against measurements, and defect levels in a quenched cell's gap can inflate them. In 99 chalcogenide cells the electronic constant was a median 6% above that of a method in VASP, and the static one 9%. In this cell, the program warned that the k-points may be too few for this response.", "electronic_dielectric_constant": 9.98, "static_dielectric_constant": 15.9, "mean_born_charges_e": {"Ge": 2.29, "Se": -1.53, "Te": -0.18}}, "run_times": ["r²SCAN+rVV10 relaxation, perturbation theory with a field and Allen–Feldman sums in our DFT code (100 atoms): 2,927 s on 16 vCPUs (AMD EPYC)."]}